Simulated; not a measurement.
{"material": "amorphous Si₂Y₂O₇ on monolayer WSe₂", "family": "amorphous insulators on monolayer channels", "design": {"channel": "WSe2", "host": "Y", "guest": "Si", "share": 0.5, "nitrogen": 0}, "what": "one periodic stack of amorphous Si₂Y₂O₇ and monolayer WSe₂, with two interfaces", "formula": "W12Y24H8O88Se24Si24", "method": "A stack is periodic, with one perfect trigonal prismatic sheet of 12 formula units between the two faces of a film of the insulator. The film was melted and quenched alone by the learned potential PET-MAD, with every mass set to 25 u, and four hydrogens on each face, which extra anions balance (two H₂O in an oxide). Restraints kept it within 21 Å, the anions apart, and each hydrogen on an anion near its face. That potential, with D3's dispersion, laid the sheet on the film and set the stack's height. Then r²SCAN+rVV10 relaxed its atoms for up to about eight steps at Γ, and r²SCAN at one other k-point lined up the sheet and the film's middle by the potentials at their atoms. The insulator's edges are medians over 6 cells of the glass alone, which PET-MAD quenched and r²SCAN relaxed. They are from PBE0 with 1/ε∞ of exact exchange, in one snapshot of PET-MAD's zero-point and 300 K vibrations. The sheet is cut from the 2H crystal, as r²SCAN+rVV10 relaxes that. Its edges are the free sheet's in HSE06, each moved as spin–orbit coupling moves r²SCAN's. The code is our DFT code, but for the crystal, the spin–orbit shifts and the glass's ε∞, which are VASP's.", "check_against_measurements": {"summary": "This method failed its check, against 20 barriers for holes by photoemission on MoS₂ and WS₂ of one or more layers. A change of insulator was 1.31 eV off (root mean square), where 0.5 was allowed and predicting no change gives 1.28. The values were 1.0 eV off, and the worst, one each of TiO₂ and ZnO, 2.5 eV. Three changes of channel on silica were 0.95 eV off, against 0.57. Six conduction edges by internal photoemission were from 0.4 eV too low to 1.4 eV too high. These figures are from before hydrogen was tethered to the anions in the melt. The channel's gap, which the barrier for electrons subtracts, is unchecked, as are the density, the permittivity and the bonds.", "properties": {}}, "caveats": ["The barriers rest on the dipoles of the film's faces, which the potential and the assumed amount of hydrogen set, and the standard errors leave that out. The potential feels no long-range field, and nothing keeps a film unpolarised. So a stack's barriers are for the film's middle, between faces whose own can differ by 2 eV. An insulator that is grown on a sheet may meet it quite differently, and its screening of the sheet's gap isn't included.", "A stack has a gap if r²SCAN gives it over 0.3 eV at its one k-point. The others are averaged in, and the mean is unsound if they are the majority.", "By our own rule, a cell is partly crystallised if its cations' strongest Bragg peak is over half a perfect crystal's. Glassy ones have 0.15 to 0.4 of it, and some lie between.", "The hybrid's gaps of these glasses can miss those of real films by about 2 eV either way. Silica's is 9.9 eV against a measured 8.9 (Afanas'ev and Stesmans, 2000).", "The quick quench leaves defects in some films, such as molecules of water, or silicon with under four anions."], "against_photoemission": "This very pair wasn't compared. In the check's SiO₂ on multilayer WSe₂, the insulator's conduction edge over the channel's valence edge is 0.41 eV below one group's measured value. This design may miss by another amount.", "this_stack": {"electron_barrier_ev": 1.637, "hole_barrier_ev": 3.898, "r2scan_gap_at_one_k_point_ev": 2.295}, "mean_of_all_stacks": {"electron_barrier_ev": 1.952, "hole_barrier_ev": 3.581, "percent_with_a_gap": 100.0}, "partly_crystallised": false, "strongest_bragg_peak_of_the_cations": 0.147, "closest_pair_across_without_hydrogen": {"atoms": "Se–O", "angstrom": 3.07}, "hydrogens_on_no_anion": 0, "oxygens_with_two_or_more_hydrogens": 0, "silicons_with_under_four_anions": 0, "quench_ps": 13.8, "structure_from_learned_potential": {"lattice_angstrom": [[11.424, 0.0, 0.0], [-5.712, 9.894, 0.0], [0.0, 0.0, 27.682]], "sites_fractional": [["W", 0.1757, 0.6758, 0.0585], ["Se", 0.8419, 0.3421, 0.9988], ["Se", 0.8439, 0.3443, 0.1191], ["W", 0.3406, 0.0071, 0.0592], ["Se", 0.0088, 0.6751, 0.9982], ["Se", 0.0095, 0.6764, 0.1188], ["W", 0.1758, 0.1753, 0.0588], ["Se", 0.8426, 0.8424, 0.9983], ["Se", 0.8428, 0.8424, 0.1185], ["W", 0.3424, 0.5096, 0.0586], ["Se", 0.0097, 0.176, 0.9986], ["Se", 0.0086, 0.1758, 0.1184], ["W", 0.5087, 0.8427, 0.0586], ["Se", 0.1759, 0.509, 0.9983], ["Se", 0.1759, 0.5097, 0.1187], ["W", 0.5093, 0.3442, 0.0599], ["Se", 0.1761, 0.0091, 0.9984], ["Se", 0.1747, 0.0078, 0.1186], ["W", 0.6762, 0.6761, 0.0586], ["Se", 0.3431, 0.3425, 0.9991], ["Se", 0.3414, 0.3428, 0.1191], ["W", 0.8423, 0.0087, 0.0586], ["Se", 0.5092, 0.6759, 0.9984], ["Se", 0.5093, 0.6766, 0.1182], ["W", 0.6776, 0.1763, 0.0598], ["Se", 0.3424, 0.8426, 0.9984], ["Se", 0.3421, 0.8415, 0.119], ["W", 0.8428, 0.5096, 0.0588], ["Se", 0.5098, 0.1768, 0.0018], ["Se", 0.5087, 0.1754, 0.1193], ["W", 0.0091, 0.842, 0.0583], ["Se", 0.6753, 0.5084, 0.9989], ["Se", 0.6768, 0.5107, 0.1193], ["W", 0.0092, 0.3432, 0.0586], ["Se", 0.6759, 0.0103, 0.9988], ["Se", 0.6758, 0.0079, 0.119], ["O", 0.5048, 0.8309, 0.5586], ["Si", 0.9224, 0.4182, 0.3311], ["Y", 0.4964, 0.339, 0.7685], ["Y", 0.7994, 0.2782, 0.5075], ["Y", 0.1179, 0.1343, 0.5456], ["O", 0.5758, 0.198, 0.2982], ["Y", 0.7245, 0.4915, 0.5766], ["O", 0.3517, 0.6, 0.3028], ["O", 0.2714, 0.4756, 0.7168], ["O", 0.9776, 0.5738, 0.3473], ["O", 0.1474, 0.0782, 0.631], ["Y", 0.3982, 0.7963, 0.6286], ["O", 0.3666, 0.9452, 0.6733], ["O", 0.1636, 0.6796, 0.5054], ["O", 0.4131, 0.6034, 0.3987], ["O", 0.1966, 0.7623, 0.5982], ["O", 0.1401, 0.2313, 0.3001], ["O", 0.6063, 0.4762, 0.8287], ["O", 0.276, 0.1881, 0.8856], ["O", 0.522, 0.2024, 0.7137], ["Y", 0.0219, 0.7994, 0.6208], ["Si", 0.7081, 0.3225, 0.4114], ["Si", 0.5378, 0.9672, 0.5295], ["Si", 0.364, 0.1228, 0.8702], ["O", 0.6927, 0.0504, 0.5126], ["Si", 0.2435, 0.3208, 0.7255], ["Y", 0.9031, 0.3128, 0.6396], ["O", 0.8762, 0.9272, 0.4886], ["O", 0.3252, 0.1463, 0.5309], ["O", 0.7408, 0.1643, 0.7037], ["Y", 0.3975, 0.7773, 0.3506], ["O", 0.663, 0.7787, 0.8517], ["Y", 0.2419, 0.4055, 0.3494], ["Si", 0.4787, 0.5827, 0.2852], ["O", 0.2664, 0.9553, 0.8604], ["O", 0.503, 0.5042, 0.4692], ["O", 0.9307, 0.9346, 0.6815], ["O", 0.5638, 0.5406, 0.5983], ["O", 0.0279, 0.3634, 0.3333], ["O", 0.1676, 0.2039, 0.4719], ["O", 0.4998, 0.2614, 0.6055], ["Si", 0.168, 0.5395, 0.7218], ["O", 0.4914, 0.0551, 0.5639], ["O", 0.9724, 0.7576, 0.475], ["Y", 0.4395, 0.2509, 0.3303], ["O", 0.6096, 0.7125, 0.3108], ["O", 0.7646, 0.1176, 0.2899], ["O", 0.824, 0.6292, 0.6473], ["O", 0.7633, 0.3925, 0.6813], ["O", 0.8109, 0.4352, 0.45], ["Y", 0.8229, 0.5355, 0.8145], ["Y", 0.4934, 0.5623, 0.6652], ["O", 0.2898, 0.8879, 0.7671], ["O", 0.1465, 0.3977, 0.4268], ["O", 0.0989, 0.1979, 0.7068], ["Si", 0.475, 0.1911, 0.5527], ["O", 0.8819, 0.6155, 0.7395], ["Y", 0.1163, 0.1793, 0.8387], ["Y", 0.96, 0.8377, 0.7472], ["Si", 0.2331, 0.4752, 0.5785], ["O", 0.282, 0.8433, 0.3058], ["Si", 0.0312, 0.0894, 0.6616], ["O", 0.7805, 0.9067, 0.3671], ["O", 0.9183, 0.0039, 0.8482], ["O", 0.8382, 0.3773, 0.2802], ["O", 0.4457, 0.4359, 0.3036], ["O", 0.0807, 0.3431, 0.841], ["Si", 0.2541, 0.841, 0.7111], ["O", 0.3662, 0.3242, 0.6941], ["O", 0.6489, 0.1747, 0.4405], ["O", 0.6812, 0.1973, 0.2139], ["O", 0.252, 0.0681, 0.2985], ["O", 0.3825, 0.063, 0.4198], ["Y", 0.0772, 0.8365, 0.3166], ["O", 0.4462, 0.9403, 0.4805], ["O", 0.9175, 0.1205, 0.6391], ["O", 0.9496, 0.1453, 0.4115], ["O", 0.1285, 0.5377, 0.7769], ["O", 0.5828, 0.7571, 0.4641], ["O", 0.5898, 0.3011, 0.5173], ["O", 0.5809, 0.3378, 0.397], ["O", 0.3361, 0.5792, 0.62], ["O", 0.8016, 0.3392, 0.58], ["O", 0.26, 0.7008, 0.7037], ["Si", 0.7347, 0.7568, 0.3479], ["O", 0.7929, 0.8924, 0.7663], ["O", 0.8487, 0.7212, 0.3337], ["O", 0.9692, 0.5067, 0.8488], ["O", 0.6277, 0.5147, 0.7133], ["O", 0.1744, 0.1304, 0.2176], ["O", 0.976, 0.2497, 0.4986], ["O", 0.9563, 0.6229, 0.5687], ["O", 0.1009, 0.4995, 0.5764], ["Y", 0.9214, 0.1186, 0.3288], ["O", 0.0473, 0.4601, 0.6855], ["O", 0.8643, 0.7538, 0.8192], ["Y", 0.2626, 0.5911, 0.4592], ["O", 0.9966, 0.9772, 0.2902], ["O", 0.3935, 0.1402, 0.8089], ["Si", 0.5039, 0.0323, 0.4297], ["Si", 0.5424, 0.6242, 0.4302], ["Y", 0.3971, 0.2769, 0.4516], ["O", 0.2747, 0.2998, 0.7801], ["O", 0.0774, 0.8323, 0.3907], ["Si", 0.2615, 0.9832, 0.8023], ["Si", 0.902, 0.8129, 0.5122], ["O", 0.5704, 0.7924, 0.6698], ["Y", 0.8872, 0.6411, 0.4046], ["O", 0.1348, 0.9968, 0.7855], ["O", 0.6751, 0.6549, 0.3977], ["Si", 0.1039, 0.6407, 0.5596], ["O", 0.5125, 0.172, 0.8913], ["Si", 0.6834, 0.2631, 0.7208], ["O", 0.3182, 0.2867, 0.3855], ["Y", 0.3666, 0.1448, 0.6592], ["O", 0.7067, 0.3386, 0.7726], ["O", 0.1756, 0.3183, 0.5885], ["O", 0.5509, 0.9519, 0.3946], ["Y", 0.7558, 0.9702, 0.4419], ["Y", 0.5494, 0.6534, 0.5373], ["Si", 0.1436, 0.1049, 0.2759], ["Y", 0.1983, 0.8566, 0.4515], ["O", 0.5098, 0.6032, 0.2274], ["Si", 0.7115, 0.2189, 0.2729], ["Si", 0.0971, 0.49, 0.835], ["Si", 0.8103, 0.8631, 0.8249], ["Si", 0.0596, 0.248, 0.4508], ["O", 0.7627, 0.6854, 0.5343], ["Si", 0.7752, 0.54, 0.6961], ["O", 0.114, 0.8329, 0.696], ["O", 0.3196, 0.5329, 0.5288], ["Y", 0.7464, 0.9636, 0.6993], ["O", 0.2649, 0.7391, 0.411], ["O", 0.0118, 0.902, 0.5559], ["O", 0.2315, 0.5989, 0.8657], ["O", 0.8004, 0.317, 0.3692], ["H", 0.727, 0.1551, 0.1994], ["H", 0.334, 0.9314, 0.2909], ["H", 0.1201, 0.16, 0.2008], ["H", 0.459, 0.5219, 0.2089], ["H", 0.5286, 0.1927, 0.9254], ["H", 0.237, 0.6849, 0.8706], ["H", 0.6333, 0.83, 0.8702], ["H", 0.59, 0.545, 0.8421]]}, "structure_after_r2scan": {"lattice_angstrom": [[11.424, 0.0, 0.0], [-5.712, 9.894, 0.0], [0.0, 0.0, 27.682]], "sites_fractional": [["W", 0.2615, 0.7346, 0.0558], ["Se", 0.9276, 0.4013, 0.9952], ["Se", 0.9277, 0.4015, 0.1168], ["W", 0.4273, 0.0671, 0.0559], ["Se", 0.094, 0.7338, 0.9954], ["Se", 0.0941, 0.7344, 0.1159], ["W", 0.2615, 0.2345, 0.0557], ["Se", 0.9278, 0.9013, 0.9948], ["Se", 0.9276, 0.901, 0.1161], ["W", 0.4271, 0.5677, 0.0557], ["Se", 0.0944, 0.2349, 0.9954], ["Se", 0.0938, 0.2348, 0.1154], ["W", 0.5939, 0.9012, 0.0556], ["Se", 0.2609, 0.5681, 0.9952], ["Se", 0.2609, 0.5681, 0.1162], ["W", 0.594, 0.4034, 0.0562], ["Se", 0.2608, 0.0673, 0.9957], ["Se", 0.2611, 0.0671, 0.1159], ["W", 0.7616, 0.7353, 0.0555], ["Se", 0.4274, 0.4013, 0.9953], ["Se", 0.4267, 0.4013, 0.1165], ["W", 0.9272, 0.0668, 0.0554], ["Se", 0.5939, 0.7344, 0.9953], ["Se", 0.5945, 0.7349, 0.1158], ["W", 0.7629, 0.2355, 0.0563], ["Se", 0.4274, 0.901, 0.9953], ["Se", 0.4279, 0.9014, 0.1163], ["W", 0.9271, 0.5669, 0.0558], ["Se", 0.5964, 0.2372, 0.9974], ["Se", 0.594, 0.2355, 0.116], ["W", 0.0937, 0.9009, 0.0556], ["Se", 0.7609, 0.568, 0.9954], ["Se", 0.7614, 0.5692, 0.1163], ["W", 0.0939, 0.4024, 0.0557], ["Se", 0.761, 0.0683, 0.9954], ["Se", 0.7612, 0.0671, 0.1158], ["O", 0.4877, 0.82, 0.561], ["Si", 0.9108, 0.4017, 0.3343], ["Y", 0.4537, 0.3161, 0.7708], ["Y", 0.79, 0.2717, 0.5113], ["Y", 0.0983, 0.1115, 0.5433], ["O", 0.5645, 0.1822, 0.301], ["Y", 0.6986, 0.4759, 0.5748], ["O", 0.347, 0.5972, 0.3057], ["O", 0.2286, 0.4504, 0.7166], ["O", 0.9644, 0.5562, 0.3511], ["O", 0.1111, 0.0629, 0.6327], ["Y", 0.3661, 0.7728, 0.6287], ["O", 0.3302, 0.9216, 0.6726], ["O", 0.1457, 0.6773, 0.5027], ["O", 0.4115, 0.6088, 0.4031], ["O", 0.1653, 0.7318, 0.5979], ["O", 0.1396, 0.2282, 0.2992], ["O", 0.5651, 0.4536, 0.8303], ["O", 0.235, 0.1656, 0.8861], ["O", 0.4768, 0.1755, 0.7173], ["Y", 0.9899, 0.7645, 0.6208], ["Si", 0.7023, 0.3138, 0.4148], ["Si", 0.526, 0.9581, 0.5321], ["Si", 0.3176, 0.0928, 0.8732], ["O", 0.6824, 0.0422, 0.5172], ["Si", 0.2028, 0.2971, 0.7262], ["Y", 0.8498, 0.2807, 0.6467], ["O", 0.89, 0.9436, 0.498], ["O", 0.3055, 0.123, 0.5288], ["O", 0.6936, 0.1318, 0.7093], ["Y", 0.3975, 0.7795, 0.3517], ["O", 0.6275, 0.756, 0.8534], ["Y", 0.2357, 0.3999, 0.349], ["Si", 0.4739, 0.5822, 0.2861], ["O", 0.2184, 0.9277, 0.8602], ["O", 0.5031, 0.5054, 0.4712], ["O", 0.8923, 0.91, 0.6827], ["O", 0.5393, 0.5262, 0.5971], ["O", 0.0185, 0.3497, 0.3333], ["O", 0.1653, 0.2086, 0.4733], ["O", 0.4642, 0.2405, 0.607], ["Si", 0.1277, 0.5166, 0.7189], ["O", 0.4772, 0.0445, 0.566], ["O", 0.9503, 0.7523, 0.4729], ["Y", 0.4383, 0.2504, 0.3314], ["O", 0.6053, 0.7123, 0.3116], ["O", 0.7534, 0.1028, 0.2924], ["O", 0.7926, 0.5943, 0.6476], ["O", 0.7214, 0.3599, 0.6869], ["O", 0.8026, 0.4273, 0.4536], ["Y", 0.7825, 0.5112, 0.8175], ["Y", 0.455, 0.5333, 0.6633], ["O", 0.2567, 0.8686, 0.7671], ["O", 0.1384, 0.3945, 0.4255], ["O", 0.0565, 0.174, 0.7088], ["Si", 0.4525, 0.1747, 0.5541], ["O", 0.8393, 0.5879, 0.7416], ["Y", 0.0766, 0.1588, 0.84], ["Y", 0.9222, 0.8115, 0.7476], ["Si", 0.2114, 0.4589, 0.5727], ["O", 0.2771, 0.8402, 0.3066], ["Si", 0.991, 0.0656, 0.6631], ["O", 0.776, 0.901, 0.3706], ["O", 0.8819, 0.9808, 0.8486], ["O", 0.8234, 0.3624, 0.2843], ["O", 0.4435, 0.4355, 0.3039], ["O", 0.04, 0.3211, 0.8381], ["Si", 0.2202, 0.8186, 0.7113], ["O", 0.3254, 0.3004, 0.6947], ["O", 0.6388, 0.1685, 0.4458], ["O", 0.6754, 0.1846, 0.2163], ["O", 0.25, 0.0657, 0.301], ["O", 0.3763, 0.0587, 0.4224], ["Y", 0.0742, 0.8352, 0.3165], ["O", 0.437, 0.9305, 0.4824], ["O", 0.876, 0.0966, 0.6419], ["O", 0.9623, 0.1331, 0.4072], ["O", 0.0726, 0.5057, 0.7726], ["O", 0.6004, 0.7635, 0.4658], ["O", 0.5688, 0.2914, 0.5203], ["O", 0.5793, 0.3339, 0.3982], ["O", 0.3009, 0.556, 0.6183], ["O", 0.7722, 0.321, 0.5842], ["O", 0.2277, 0.6793, 0.7045], ["Si", 0.729, 0.7531, 0.3492], ["O", 0.754, 0.8645, 0.7676], ["O", 0.8442, 0.7195, 0.3338], ["O", 0.9343, 0.4879, 0.8494], ["O", 0.5881, 0.4873, 0.7124], ["O", 0.1818, 0.1268, 0.2178], ["O", 0.9452, 0.2246, 0.4892], ["O", 0.9285, 0.5976, 0.5644], ["O", 0.0774, 0.478, 0.5642], ["Y", 0.9178, 0.1075, 0.3275], ["O", 0.0146, 0.4468, 0.6789], ["O", 0.8293, 0.7308, 0.8202], ["Y", 0.2481, 0.5888, 0.4579], ["O", 0.9966, 0.9741, 0.2885], ["O", 0.3554, 0.1173, 0.812], ["Si", 0.4963, 0.0257, 0.4325], ["Si", 0.543, 0.6266, 0.4325], ["Y", 0.3914, 0.2756, 0.4535], ["O", 0.2362, 0.2775, 0.7808], ["O", 0.0687, 0.8239, 0.3905], ["Si", 0.2245, 0.9618, 0.8024], ["Si", 0.8953, 0.809, 0.5152], ["O", 0.5328, 0.763, 0.6704], ["Y", 0.8763, 0.6326, 0.4043], ["O", 0.0996, 0.975, 0.7829], ["O", 0.6665, 0.6452, 0.3969], ["Si", 0.0786, 0.6216, 0.5553], ["O", 0.4575, 0.1251, 0.8974], ["Si", 0.6367, 0.2314, 0.7263], ["O", 0.3166, 0.2866, 0.3866], ["Y", 0.328, 0.122, 0.6598], ["O", 0.6612, 0.3096, 0.7774], ["O", 0.1593, 0.3023, 0.5807], ["O", 0.548, 0.9508, 0.397], ["Y", 0.7675, 0.9815, 0.4462], ["Y", 0.539, 0.6518, 0.5383], ["Si", 0.145, 0.1026, 0.2754], ["Y", 0.1878, 0.8565, 0.4516], ["O", 0.5007, 0.6057, 0.2282], ["Si", 0.7003, 0.2038, 0.2753], ["Si", 0.0578, 0.4685, 0.8318], ["Si", 0.7738, 0.8387, 0.8262], ["Si", 0.0558, 0.2427, 0.4478], ["O", 0.7555, 0.691, 0.5402], ["Si", 0.7362, 0.5106, 0.6975], ["O", 0.0771, 0.8044, 0.6965], ["O", 0.3104, 0.5314, 0.5263], ["Y", 0.7054, 0.9338, 0.7016], ["O", 0.2621, 0.7434, 0.411], ["O", 0.0146, 0.8826, 0.557], ["O", 0.2, 0.5804, 0.8574], ["O", 0.7947, 0.2999, 0.3744], ["H", 0.7057, 0.1262, 0.2034], ["H", 0.3298, 0.928, 0.2913], ["H", 0.1369, 0.1653, 0.1999], ["H", 0.4612, 0.5248, 0.209], ["H", 0.4915, 0.1719, 0.9278], ["H", 0.2026, 0.6615, 0.8683], ["H", 0.5997, 0.8054, 0.8739], ["H", 0.5474, 0.5197, 0.8452]]}, "definitions": "The barrier for holes is the channel's valence edge less the insulator's, and that for electrons is the insulator's conduction edge less the channel's. By our own rule, the glass's valence edge passes over one filled level for every 20 anions, which in oxides usually puts it 0.2 to 0.7 eV under the highest, and with nitrogen can put it further. Its conduction edge passes over up to as many empty levels that are spread over fewer than ten atoms.", "run_times": ["r²SCAN and HSE06 on the channel in our DFT code, 2 runs (3 to 12 atoms): 24 to 45 s each on 16 vCPUs (AMD EPYC, Intel Xeon).", "melt, quench and vibrations of the glass with PET-MAD, 6 runs (110 atoms): 1,613 to 2,934 s each on 4 vCPUs (AMD EPYC).", "r²SCAN relaxation of the glass in our DFT code, 6 runs (110 atoms): 93 to 789 s each on 16 vCPUs (AMD EPYC, Intel Xeon).", "levels of the glass in our DFT code, once with HSE06 and twice with dielectric-dependent PBE0, 6 runs (110 atoms): 239 to 396 s each on 16 vCPUs (AMD EPYC, Intel Xeon).", "melt and quench of the film with PET-MAD, 16 runs (144 atoms): 1,553 to 2,821 s each on 4 vCPUs (AMD EPYC).", "relaxation of the sheet on the film with PET-MAD and D3, 16 runs (180 atoms): 412 to 850 s each on 4 vCPUs (AMD EPYC).", "r²SCAN+rVV10 relaxation of the stack in our DFT code, 16 runs (180 atoms): 55 to 160 s each on 16 vCPUs (AMD EPYC, Intel Xeon)."]}